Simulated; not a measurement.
{"step": "Zn(C2H5)* → Zn* + C2H5*", "face": "Rh(111)", "about": "Part of a network of reactions for the thermal atomic layer deposition of Rh on itself. The slab was cut from the crystal at rev-vdW-DF2's lattice (a = 3.811 Å), and is 6.6 Å thick, with its lowest 50% of atoms held. In rev-vdW-DF2's tests of this slab with Cl, CO and an adatom, a finer k-mesh than the energies' moved an energy of adsorption by up to 0.01 eV (0.6%), a wider cell (where the site was the same) by 0.04 eV (2.1%), and more held layers by 0.06 eV (3.0%), where the percentages are of those energies' mean size. The clean slab has no moment in rev-vdW-DF2, but r²SCAN+rVV10 has a magnetic state that is 3 meV an atom lower, which isn't used.", "method": "Plane-wave PAW DFT in our DFT code. rev-vdW-DF2 made the structures and vibrations, from starts that learned potentials proposed, and r²SCAN+rVV10, optB88-vdW and RPBE are single points on those structures. optB88-vdW is close kin to rev-vdW-DF2, so their agreement shows little, and RPBE has no dispersion, so it binds large fragments too weakly. A star marks what is adsorbed. Each fragment is alone in its cell on a clean face, where a film that grows is crowded and rough. Energies are electronic, with no zero-point energy unless they say so. The slab is Rh64, with its lowest 32 atoms held, in a cell of 1.01 nm² by 25 Å, with a dipole correction. Its k-mesh is 2×2 shifted for structures and 3×3 shifted for energies, which are extrapolated from a Gaussian smearing of 0.2 eV. Each energy had a search for lower electronic states. rev-vdW-DF2's also tested for a magnet, and the other methods have spin only where it found one. Wavenumbers are with the slab held still, so by the reduced mass the stretch of a bond to one of its atoms is too low, by up to about half where that atom is much the lighter. Reactants and products are each at their lowest found, and apart, from runs that aren't among those timed here. Atoms count as bonded within 1.22 times the sum of their covalent radii plus 0.1 Å, and hollows of different stacking aren't told apart.", "search": "The learned potential PET-MAD began 18 scans and 40 guesses with the bonds half made, and refined the lowest, which it also tried at 24 other places. Another learned potential climbed from 32 copies of the lowest tops. DFT tried 3 of the lowest paths, and a lower one may exist. Moves between sites and conformers are taken to be faster than the step. One calculator jumped between all these structures, which is the likely cause of any warning on its trajectory's energy.", "known_errors": ["Against 15 barriers of small molecules on Ru, Rh, Ir and NiAl, derived from measurements (three are those of functionals that match molecular beams, one of them RPBE), the mean absolute error was 0.41 eV (46% of the mean size) in rev-vdW-DF2, 0.50 (55%) in r²SCAN+rVV10, 0.35 (39%) in optB88-vdW and 0.16 (18%) in RPBE. On average rev-vdW-DF2 put the 7 from the gas 0.56 eV (77%) too low, the 5 splittings on the surface 0.29 eV (31%) too low and the 3 recombinations 0.28 eV (22%) too high. In rev-vdW-DF2, 29 differences between them of over 0.2 eV (0.87 on average) were 58% off, and 86% had the right sign. So rev-vdW-DF2 missed our pass mark (0.2 eV and 25%, with differences under 50% off and 85% right in sign). RPBE met it. Trends between faces are barely tested. No measured case had a halogen, a precursor or a large ligand, or was on Mo or a silicide.", "In all 26 whole reactions that were checked against tabulated enthalpies (of metal halides, carbonyls and RuO₄), all four methods put the way from the gaseous precursor to the film too far uphill, by a mean 1.6 to 1.9 eV a molecule (47% to 57% of the mean size). Their spread doesn't show this error, and how it's shared among the steps is unknown.", "A random 162 steps were searched again on PET-MAD alone, about three times as hard and from another seed. In rev-vdW-DF2 its top was over 0.1 eV lower (about 14% of a typical barrier) in 24, and that much higher in 11. Only 10 of the lower ones were converged saddles that lead to the products, and those were at most 0.5 eV lower.", "As a test of the program alone, VASP made r²SCAN+rVV10 single points on the same structures for 1099 steps of smaller fragments without spin. Its barriers differed from our DFT code's by a mean 0.004 eV (0.6% of their mean size), and by at most 0.03."], "outcome": "The top is a saddle that was converged on DFT's forces, with a negative curvature along its mode. DFT relaxations from its two sides gave the structures before and after it. Those could stop at 0.05 eV/Å, so either may be a shelf and no true minimum.", "top_above_the_reactants_eV": {"rev-vdW-DF2": 0.45, "r²SCAN+rVV10": 0.36, "optB88-vdW": 0.49, "RPBE": 0.85, "range": "0.49 eV, 91% of their mean size (0.13 eV without RPBE)"}, "reaction_energy_eV": {"rev-vdW-DF2": -0.15, "r²SCAN+rVV10": -0.15, "optB88-vdW": -0.14, "RPBE": 0.35, "range": "0.50 eV, 253% of their mean size (0.01 eV without RPBE)", "signs": "differ, but only by RPBE's"}, "rates": {"about": "By transition-state theory, at kT/h over the highest in free energy of the top and the two sides, with no tunnelling, diffusion or count of equivalent paths. Where two fragments meet, a constant is per site, and is to be multiplied by both coverages. The adsorbate's atoms vibrate harmonically on a rigid slab, with imaginary modes and those under 50 cm⁻¹ raised to that, which understates the entropy of what is loosely bound.", "°C": [200, 300, 400], "forward": {"rev-vdW-DF2_zero_point_change_to_the_top_eV": -0.05, "rev-vdW-DF2_prefactor_over_the_top_at_300_°C_per_s": "7.5e+11", "log10_rate_constant_per_s": {"rev-vdW-DF2": [7.5, 8.3, 8.9], "r²SCAN+rVV10": [8.6, 9.2, 9.6], "optB88-vdW": [7.1, 8.0, 8.6], "RPBE": [3.3, 4.8, 5.9], "range": [5.3, 4.4, 3.7], "range_without_RPBE": [1.5, 1.2, 1.0]}}, "backward": {"rev-vdW-DF2_zero_point_change_to_the_top_eV": -0.02, "rev-vdW-DF2_prefactor_over_the_top_at_300_°C_per_s": "3.1e+12", "log10_rate_constant_per_s": {"rev-vdW-DF2": [6.3, 7.4, 8.2], "r²SCAN+rVV10": [7.3, 8.2, 8.9], "optB88-vdW": [6.0, 7.2, 8.0], "RPBE": [7.3, 8.2, 8.9], "range": [1.3, 1.0, 0.9], "range_without_RPBE": [1.3, 1.0, 0.9]}}}, "in_rev-vdW-DF2": {"apart": {"Zn(C2H5)*": "Zn to 3 Rh", "Zn*": "Zn to 3 Rh", "C2H5*": "C to 1 Rh"}, "along_the_path": {"before": {"eV_against_the_top_on_the_structures_mesh": -0.44, "parting_Zn1–C2_Å": 1.98, "bonded": "Zn to 3 Rh"}, "top": {"eV_against_the_top_on_the_structures_mesh": 0.0, "parting_Zn1–C2_Å": 2.1, "bonded": "Zn to 3 Rh"}, "after": {"eV_against_the_top_on_the_structures_mesh": -0.52, "parting_Zn1–C2_Å": 4.25, "bonded": "Zn to 3 Rh; C to 2 Rh; H to 1 Rh"}}, "at_the_top": {"bonds_to_the_slab_Å": {"Zn1–Rh(s)": [2.49, 2.5, 2.5]}, "own_bonds_Å": {"Zn1–C2": 2.1, "C2–H3": 1.11, "C2–H4": 1.11, "C2–C5": 1.52, "C5–H6": 1.1, "C5–H7": 1.1, "C5–H8": 1.1}, "bader_charge_e": 0.28, "bader_charges_e": {"Zn1": 0.49, "C2": -0.29, "H3": 0.04, "H4": 0.01, "C5": 0.03, "H6": -0.01, "H7": 0.01, "H8": 0.01}, "work_function_eV": {"clean": 5.43, "with_it": 4.68}, "d_band_centre_of_the_bonded_atoms_when_clean_eV": -1.77, "largest_move_of_a_slab_atom_Å": 0.15, "wavenumbers_cm-1": "116i 42 78 88 102 133 192 220 351 425 847 908 987 1079 1175 1350 1359 1422 1426 2861 2894 2899 2951 2986", "structure_Å": "Zn1 0.00 0.00 1.94; C2 1.68 -1.02 2.68; H3 2.17 -1.88 2.20; H4 0.98 -1.49 3.40; C5 2.66 -0.06 3.33; H6 2.18 0.82 3.78; H7 3.23 -0.57 4.12; H8 3.39 0.32 2.59; Rh(s) -1.33 -0.87 0.01; Rh(s) 1.48 -0.87 0.13; Rh(s) 0.07 1.57 0.01"}}, "run_times": ["a search for a fragment's poses with the learned potential PET-MAD (72 atoms): 308 s on 16 vCPUs (AMD EPYC).", "a search for a step's saddles with the learned potential PET-MAD (72 atoms): 1,085 s on 16 vCPUs (Intel Xeon).", "rev-vdW-DF2 search for a saddle and its ends in our DFT code, with the learned potential PET-MAD choosing the steps, 2 runs (72 atoms): 421 to 1,416 s each on 16 vCPUs (AMD EPYC, Intel Xeon).", "rev-vdW-DF2 relaxation of a slab in our DFT code (64 atoms): 27 s on 16 vCPUs (AMD EPYC).", "rev-vdW-DF2 single point on a slab in our DFT code, with a search for lower electronic states, 3 runs (64 to 72 atoms): 18 to 312 s each on 16 vCPUs (AMD EPYC).", "r²SCAN+rVV10 single point on a slab in our DFT code, with a search for lower electronic states, 2 runs (64 to 72 atoms): 101 to 151 s each on 16 vCPUs (AMD EPYC).", "optB88-vdW single point on a slab in our DFT code, with a search for lower electronic states, 2 runs (64 to 72 atoms): 40 to 172 s each on 16 vCPUs (AMD EPYC, Intel Xeon).", "RPBE single point on a slab in our DFT code, with a search for lower electronic states, 2 runs (64 to 72 atoms): 29 to 47 s each on 16 vCPUs (AMD EPYC).", "searches for saddles and their ends with a learned potential, and not DFT (72 atoms): 8 s on one shared H100.", "rev-vdW-DF2 force constants of an adsorbate by finite differences in our DFT code, 2 runs (72 atoms): 346 to 519 s each on 16 vCPUs (AMD EPYC, Intel Xeon)."]}